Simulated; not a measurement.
{"series": "Interstitial Li at the 30° Shockley partial in diamond-cubic elements", "what_changes": "the host", "about": "These values are gathered from the members' own records, and the series may have further members that aren't given here. A pair of members is compared in the methods that have both. The methods disagree on it if two put it in opposite orders, each by more than any stated margin, and it's otherwise too close to tell if one is within that margin. Signs are counted likewise. A percentage is null where the mean size is within the margin. Agreement between methods doesn't show that they're right.", "quantities": [{"quantity": "the binding energy at the best place found, with the Fermi level at mid-gap unless a note says otherwise, in eV (positive for attraction)", "methods_and_checks": ["Plane-wave PAW DFT, on periodic arrays of dislocations 1 to 4 nm apart. r²SCAN relaxed the structures, and the other methods are single points. This kind of calculation missed its small check against measurements. In Si, r²SCAN binds neutral O 44% and neutral B 90% more strongly than measured, and neutral Au 53% more weakly, though measurements average over sites. A weaker check of sites, mostly against images of nitride alloys, passed with 9 of 10: in eight cases in GaN, AlN and diamond (four from one experiment) r²SCAN puts the solute on the observed side of the core, as its size alone would, and in GaN it picks the dislocation that gathers more Al, but not the one that gathers more Mg. Binding energies in other hosts, and the charge levels, are unchecked."], "members": [{"member": "diamond", "note": "Its charge is +1 at the core and +1 in the perfect crystal.", "r²SCAN": 2.8, "HSE06": 2.78, "dielectric-dependent r²SCAN hybrid": 2.81}, {"member": "Si", "note": "Its charge is +1 at the core and +1 in the perfect crystal.", "r²SCAN": 0.48, "HSE06": 0.44, "dielectric-dependent r²SCAN hybrid": 0.48}, {"member": "Ge", "note": "Its charge is +1 at the core and +1 in the perfect crystal. Its record lists doubts.", "r²SCAN": 0.37, "HSE06": 0.34, "dielectric-dependent r²SCAN hybrid": 0.37}], "agreement": {"margin": 0.03, "all methods": {"on_each_member's_sign": {"agree": 3, "disagree": 0}, "on_each_pair's_order": {"agree": 3, "disagree": 0}}, "HSE06 against r²SCAN": {"on_each_member's_sign": {"agree": 3, "disagree": 0}, "on_each_pair's_order": {"agree": 3, "disagree": 0}, "mean_difference": -0.03, "mean_absolute_difference_as_percent_of_the_mean_size": 2.5, "mean_absolute_difference_in_changes_between_members_as_percent_of_their_mean_size": 0.8}, "dielectric-dependent r²SCAN hybrid against r²SCAN": {"on_each_member's_sign": {"agree": 3, "disagree": 0}, "on_each_pair's_order": {"agree": 3, "disagree": 0}, "mean_difference": 0.00333, "mean_absolute_difference_as_percent_of_the_mean_size": 0.3, "mean_absolute_difference_in_changes_between_members_as_percent_of_their_mean_size": 0.4}}}]}